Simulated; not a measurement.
{"formula": "NaMoSiO5", "space_group": "C2/c", "property": "magnetic ground state among collinear orders", "method": {"name": "r²SCAN+U (U = 2.7 eV on Mo)", "program": "dft", "known_error": "On oxides and halides with a U in our tests, it told rightly whether a magnet has a net moment or is an antiferromagnet in 158 of 184, missed measured ordered moments by 0.3 μB on average, and gave an order to 10 of 11 that really have none. Its competing phases and elements may have used any of our builds. Put on one zero, their energies agreed within 0.13 meV per atom in nine of ten, but about one magnetic run in fifty ended in another state."}, "notes": ["The moments are spins alone, and a site's is that within a sphere whose radius is about 0.4 of its atom's shortest bond. That holds only a third to three quarters of a 4d or 5d ion's spin.", "A label such as O1 counts that element's sites, in the structure's order.", "The gap in r²SCAN+U may be too narrow, but a U on Mo or W can also open a gap in a crystal that is really a metal.", "A U can give moments to a compound with one d electron that really has none, as it does the metal SrVO₃, and VO₂, whose ions really pair."], "caution": "Some of these results are doubtful; see the notes after them.", "values": {"magnetic_order": "ferromagnetic", "kind_of_order_is_decided_in_this_method": true, "net_moment_μB_per_formula_unit": 1.0, "magnetisation_T": 0.12, "site_moments_μB": {"Mo": 0.56, "O1": -0.05}, "list_of_orders": [{"order": "parallel spins", "energy_meV_per_magnetic_atom": 0}, {"order": "spins opposed in none of the Mo–Mo pairs at 3.63 Å and half at 5.47 Å", "energy_meV_per_magnetic_atom": 1.5}, {"order": "spins opposed in none of the Mo–Mo pairs at 3.63 Å and all at 5.47 Å", "energy_meV_per_magnetic_atom": 1.5}, {"order": "spins opposed in half of the Mo–Mo pairs at 3.63 Å and half at 5.47 Å", "energy_meV_per_magnetic_atom": 11.6}, {"order": "spins opposed in all of the Mo–Mo pairs at 3.63 Å and all at 5.47 Å", "energy_meV_per_magnetic_atom": 21}]}, "structure": {"cell": {"a": 6.674, "b": 8.674, "c": 7.257, "beta": 114.84}, "sites": [["Na", "4e", 0, 0.331, 0.25], ["Mo", "4a", 0, 0, 0], ["Si", "4e", 0, 0.6836, 0.25], ["O", "4e", 0, 0.0654, 0.25], ["O", "8f", 0.0967, 0.2098, 0.6201], ["O", "8f", 0.1906, 0.432, 0.9006]], "relaxed_in": "r²SCAN+U (U = 2.7 eV on Mo)", "starting_structure": "a calculated one from the Alexandria database"}, "ground_state": {"method": "r²SCAN+U", "program": "dft", "energy_above_hull_meV_per_atom": 44}, "notes_on_the_results": {"notes": ["By their coarse meshes of k-points, the list's energies can be several meV off.", "The pairs that O bridges at over 140° are Mo–O–Mo at 3.63 Å (145°).", "This is the lowest state found from ten collinear starts. The list's distances and energies, per Mo, are from rougher runs with fewer k-points, on the structure relaxed from parallel spins. With the full k-points, and relaxed only where that promised a gain, the best other state lies 1.5 meV per Mo higher. The list leaves out further states, from +12.0 up.", "The electrons with a U may settle in several states, and this is the lowest that a search found in this cell."]}}